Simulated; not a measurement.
{"formula": "Sc4IrZn2Al", "space_group": "R-3m", "property": "Mössbauer parameters", "of": {"nucleus": "193Ir"}, "method": {"name": "r²SCAN", "program": "dft", "known_error": "These runs use's own PAW data, which differ from the ground state's."}, "notes": ["Spin–orbit coupling is left out, which can move the gradients at and beside Ir. In our tests it moved some heavy elements' by next to nothing, and Bi's in Bi₂Se₃ by over half."], "values": {"sites": {"Ir": {"isomer_shift_mm_per_s": 2.12, "quadrupole_splitting_mm_per_s": 1.19, "Vzz_1e21_V_per_m2": 7.74, "asymmetry": 0, "Vzz_axis": "along c (towards a neighbouring Sc)"}}}, "structure": {"cell": {"a": 4.686, "c": 22.864}, "sites": [["Sc", "6c", 0, 0, 0.1191], ["Sc", "6c", 0, 0, 0.3704], ["Ir", "3a", 0, 0, 0], ["Zn", "6c", 0, 0, 0.2446], ["Al", "3b", 0, 0, 0.5]], "relaxed_in": "r²SCAN", "starting_structure": "a calculated one from the Alexandria database"}, "ground_state": {"method": "r²SCAN", "program": "dft", "energy_above_hull_meV_per_atom": 6, "magnetic_order": "none"}, "notes_on_the_results": {"notes": ["The parameters are for atoms at rest. Velocities are for the γ ray of 73 keV. The splitting has the sign of eQVzz, for the ground level's tabulated quadrupole moment Q of +751 mb (Stone, IAEA, INDC(NDS)-0833, 2021).", "By Löwdin's projections in the DFT code, Ir's d orbitals hold 8.14 electrons, and dxy + dx²−y² − (dxz + dyz)/2 − dz² is +0.04, with z along the axis of Vzz. These counts move charge from anions to cations, so they compare only between sites with like neighbours, and to about 0.03 electron. A positive imbalance makes Vzz more positive, but uneven p orbitals, which aren't counted, often outweigh it.", "The isomer shift is against Ir metal, from the density at the nucleus by a straight line that is fitted to the measured shifts of 7 sites. So few sites make the known error itself unsure, and five of them are complex ions, which we calculated in salts of our own choice."]}, "run_times": {"this_property": ["r²SCAN single point with electric field gradients (8 atoms, 2,916 k-points): 94 s on 4 vCPUs (Intel Xeon).", "r²SCAN single point with electric field gradients on a coarser k-mesh as a check (8 atoms, 1,372 k-points): 52 s on 4 vCPUs (Intel Xeon).", "r²SCAN single point (8 atoms, 784 k-points): 20 s on 4 vCPUs (AMD EPYC).", "Together these used 11 vCPU-minutes."]}}